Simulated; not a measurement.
{"formula": "K2ScSi4O10F", "space_group": "I4/m", "property": "electronic permittivity and Born charges", "method": {"name": "HSE06 perturbation theory, with the ions held, on the structure from r²SCAN", "program": "dft", "known_error": "In our tests of HSE06 on 19 crystals without moments, the electronic permittivity was typically 2% from the measured one, and at worst 35% too low."}, "notes": ["The indices and the reflectance, at normal incidence, hold well below the gap and above the vibrations, and the polarisability is by Clausius and Mossotti's relation. A single permittivity is a mean over directions, and the single index and the reflectance follow from the mean electronic permittivity. The principal indices are listed lowest first, and the birefringence is their spread.", "Tensors have x along a and y in the plane of a and b, and a Born tensor is that of the atom at its site's listed position, with a row for each direction of the field. An element's sites are numbered in the structure's order.", "The structure's stability wasn't tested in HSE06.", "The remaining notes are on the crystal's structure and ground state.", "The gap in r²SCAN is typically 20 to 30% too narrow, by our tests."], "structure": {"cell": {"a": 11.221, "c": 8.169}, "sites": [["K", "8h", 0.1832, 0.1819, 0], ["Sc", "4e", 0, 0, 0.2551], ["Si", "16i", 0.0112, 0.6863, 0.3084], ["O", "8h", 0.183, 0.4466, 0], ["O", "16i", 0.0014, 0.1842, 0.2348], ["O", "16i", 0.1138, 0.6149, 0.2048], ["F", "2a", 0, 0, 0], ["F", "2b", 0, 0, 0.5]], "relaxed_in": "r²SCAN", "starting_structure": "a measured one from the Crystallography Open Database"}, "values": {"electronic_permittivity": 2.39, "refractive_index": 1.54, "principal_refractive_indices": [1.529, 1.553, 1.553], "birefringence": 0.023, "reflectance_below_the_gap": 0.046, "electronic_polarisability_Å3_per_formula_unit": 19.4, "electronic_permittivity_tensor": [[2.41, 0, 0], [0, 2.41, 0], [0, 0, 2.34]], "born_charges_e": [{"site": "K", "mean": 1.18, "tensor": [[1.17, -0.03, 0], [-0.03, 1.17, 0], [0, 0, 1.21]]}, {"site": "Sc", "mean": 3.89, "tensor": [[4.11, -0.03, 0], [0.03, 4.11, 0], [0, 0, 3.44]]}, {"site": "Si", "mean": 3.29, "tensor": [[3.02, 0.01, -0.15], [-0.01, 3.57, -0.07], [0.24, 0.04, 3.27]]}, {"site": "O1", "mean": -1.77, "tensor": [[-1.16, -0.03, 0], [-0.02, -1.18, 0], [0, 0, -2.96]]}, {"site": "O2", "mean": -1.86, "tensor": [[-1.25, 0.04, 0.01], [0.06, -2.98, -0.27], [0.05, -0.23, -1.35]]}, {"site": "O3", "mean": -1.78, "tensor": [[-1.89, 0.77, 0.37], [0.76, -2.12, -0.27], [0.38, -0.37, -1.33]]}, {"site": "F1", "mean": -1.35, "tensor": [[-0.91, 0, 0], [0, -0.91, 0], [0, 0, -2.23]]}, {"site": "F2", "mean": -1.28, "tensor": [[-0.72, 0.01, 0], [-0.01, -0.72, 0], [0, 0, -2.42]]}]}, "ground_state": {"method": "r²SCAN", "program": "dft", "energy_above_hull_meV_per_atom": 0, "magnetic_order": "none"}, "run_times": {"this_property": ["HSE06 single point (36 atoms, 2×2×2 k-mesh): 16 s on 16 vCPUs (AMD EPYC).", "HSE06 DFPT permittivity and Born charges with their ground state (36 atoms, 2×2×2 k-mesh, further k-points of its own for the field's response): 49 s on 32 vCPUs (AMD EPYC).", "Together these used 30 vCPU-minutes."]}}